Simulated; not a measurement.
{"series": "Ions by the loss of O from ReOₙF, in the gas", "what_changes": "the number of O ligands, n", "about": "These values are gathered from the members' own records, and the series may have further members that aren't given here. A pair of members is compared in the methods that have both. The methods disagree on it if two put it in opposite orders, each by more than any stated margin, and it's otherwise too close to tell if one is within that margin. Signs are counted likewise. A percentage is null where the mean size is within the margin. Agreement between methods doesn't show that they're right.", "quantities": [{"quantity": "the threshold at 0 K of dissociative attachment, with the electron on what is lost, in eV", "methods_and_checks": ["A threshold is the least energy that an electron has to bring for the parts at rest, with no barrier or resonance calculated, and a negative one means that the step gives out energy. Single points in PySCF, in a triple-zeta basis with diffuse functions (quadruple zeta for CCSD(T)), on ωB97X-D3(BJ) structures, with a shared spin–orbit shift and, unless the value is vertical, zero-point energy. A member may never have been made. Each ion has the lowest form that any start reached. Other isomers weren't searched for, and may lie lower. Thresholds of attachment aren't checked against measurements."], "members": [{"member": "e⁻ + ReOF → ReF + O⁻", "note": "The methods disagree on the spin of ReF: the septet is lower in r²SCAN-D4, by up to 0.07 eV. The relaxed ReF is taken as the quintet in every method.", "ωB97M-V": 4.98, "PBE0-D3(BJ)": 5.26, "r²SCAN-D4": 5.67, "B2GP-PLYP-D3(BJ)": 5.44, "CCSD(T)": 5.24}, {"member": "e⁻ + ReO2F → ReOF + O⁻", "ωB97M-V": 5.25, "PBE0-D3(BJ)": 5.39, "r²SCAN-D4": 5.65, "B2GP-PLYP-D3(BJ)": 5.78, "CCSD(T)": 5.57}, {"member": "e⁻ + ReO3F → ReO2F + O⁻", "ωB97M-V": 4.18, "PBE0-D3(BJ)": 4.56, "r²SCAN-D4": 4.91, "B2GP-PLYP-D3(BJ)": 4.74, "CCSD(T)": 4.47}], "agreement": {"margin": 0.05, "all methods": {"on_each_member's_sign": {"agree": 3, "disagree": 0}, "on_each_pair's_order": {"agree": 2, "disagree": 0, "too_close_to_tell": 1}}, "PBE0-D3(BJ) against ωB97M-V": {"on_each_member's_sign": {"agree": 3, "disagree": 0}, "on_each_pair's_order": {"agree": 3, "disagree": 0}, "mean_difference": 0.267, "mean_absolute_difference_as_percent_of_the_mean_size": 5.6, "mean_absolute_difference_in_changes_between_members_as_percent_of_their_mean_size": 22.4}, "r²SCAN-D4 against ωB97M-V": {"on_each_member's_sign": {"agree": 3, "disagree": 0}, "on_each_pair's_order": {"agree": 2, "disagree": 0, "too_close_to_tell": 1}, "mean_difference": 0.607, "mean_absolute_difference_as_percent_of_the_mean_size": 12.6, "mean_absolute_difference_in_changes_between_members_as_percent_of_their_mean_size": 30.8}, "B2GP-PLYP-D3(BJ) against ωB97M-V": {"on_each_member's_sign": {"agree": 3, "disagree": 0}, "on_each_pair's_order": {"agree": 3, "disagree": 0}, "mean_difference": 0.517, "mean_absolute_difference_as_percent_of_the_mean_size": 10.8, "mean_absolute_difference_in_changes_between_members_as_percent_of_their_mean_size": 9.3}, "CCSD(T) against ωB97M-V": {"on_each_member's_sign": {"agree": 3, "disagree": 0}, "on_each_pair's_order": {"agree": 3, "disagree": 0}, "mean_difference": 0.29, "mean_absolute_difference_as_percent_of_the_mean_size": 6.0, "mean_absolute_difference_in_changes_between_members_as_percent_of_their_mean_size": 5.6}}}, {"quantity": "the threshold at 0 K of dissociative ionisation, in eV", "methods_and_checks": ["A threshold is the least energy that an electron has to bring for the parts at rest, with no barrier or resonance calculated, and a negative one means that the step gives out energy. Single points in PySCF, in a triple-zeta basis with diffuse functions (quadruple zeta for CCSD(T)), on ωB97X-D3(BJ) structures, with a shared spin–orbit shift and, unless the value is vertical, zero-point energy. A member may never have been made. Each ion has the lowest form that any start reached. Other isomers weren't searched for, and may lie lower. The check that follows covers only the members that are marked as within it. On 16 measured thresholds of dissociative ionisation (of halomethanes, three hydrides and three carbonyls), ωB97M-V is off by a mean of 0.25 eV (2.1%), which passes the limit of 3% that was set beforehand, as do its trends."], "members": [{"member": "e⁻ + ReOF → ReF⁺ + O + 2 e⁻", "note": "CCSD(T) is unsure, since its triples move it by 0.77 eV for this value.", "ωB97M-V": 14.88, "PBE0-D3(BJ)": 14.68, "r²SCAN-D4": 15.12, "B2GP-PLYP-D3(BJ)": 15.1, "CCSD(T)": 14.87}, {"member": "e⁻ + ReO2F → ReOF⁺ + O + 2 e⁻", "note": "CCSD(T) is unsure, since its triples move it by 0.68 eV for this value.", "ωB97M-V": 15.99, "PBE0-D3(BJ)": 15.83, "r²SCAN-D4": 16.17, "B2GP-PLYP-D3(BJ)": 16.37, "CCSD(T)": 16.07}, {"member": "e⁻ + ReO3F → ReO2F⁺ + O + 2 e⁻", "ωB97M-V": 15.95, "PBE0-D3(BJ)": 16.02, "r²SCAN-D4": 16.32, "B2GP-PLYP-D3(BJ)": 16.31, "CCSD(T)": 16.04}], "agreement": {"margin": 0.05, "all methods": {"on_each_member's_sign": {"agree": 3, "disagree": 0}, "on_each_pair's_order": {"agree": 2, "disagree": 1}}, "PBE0-D3(BJ) against ωB97M-V": {"on_each_member's_sign": {"agree": 3, "disagree": 0}, "on_each_pair's_order": {"agree": 2, "disagree": 0, "too_close_to_tell": 1}, "mean_difference": -0.0967, "mean_absolute_difference_as_percent_of_the_mean_size": 0.9, "mean_absolute_difference_in_changes_between_members_as_percent_of_their_mean_size": 24.3}, "r²SCAN-D4 against ωB97M-V": {"on_each_member's_sign": {"agree": 3, "disagree": 0}, "on_each_pair's_order": {"agree": 2, "disagree": 0, "too_close_to_tell": 1}, "mean_difference": 0.263, "mean_absolute_difference_as_percent_of_the_mean_size": 1.7, "mean_absolute_difference_in_changes_between_members_as_percent_of_their_mean_size": 17.1}, "B2GP-PLYP-D3(BJ) against ωB97M-V": {"on_each_member's_sign": {"agree": 3, "disagree": 0}, "on_each_pair's_order": {"agree": 2, "disagree": 0, "too_close_to_tell": 1}, "mean_difference": 0.32, "mean_absolute_difference_as_percent_of_the_mean_size": 2.1, "mean_absolute_difference_in_changes_between_members_as_percent_of_their_mean_size": 14.4}, "CCSD(T) against ωB97M-V": {"on_each_member's_sign": {"agree": 3, "disagree": 0}, "on_each_pair's_order": {"agree": 2, "disagree": 0, "too_close_to_tell": 1}, "mean_difference": 0.0533, "mean_absolute_difference_as_percent_of_the_mean_size": 0.4, "mean_absolute_difference_in_changes_between_members_as_percent_of_their_mean_size": 9.0}}}, {"quantity": "the threshold at 0 K of dissociative attachment, with the electron on what remains, in eV", "methods_and_checks": ["A threshold is the least energy that an electron has to bring for the parts at rest, with no barrier or resonance calculated, and a negative one means that the step gives out energy. Single points in PySCF, in a triple-zeta basis with diffuse functions (quadruple zeta for CCSD(T)), on ωB97X-D3(BJ) structures, with a shared spin–orbit shift and, unless the value is vertical, zero-point energy. A member may never have been made. Each ion has the lowest form that any start reached. Other isomers weren't searched for, and may lie lower. Thresholds of attachment aren't checked against measurements."], "members": [{"member": "e⁻ + ReOF → ReF⁻ + O", "note": "CCSD(T) is unsure, since its triples move it by 0.62 eV for this value.", "ωB97M-V": 5.29, "PBE0-D3(BJ)": 5.43, "r²SCAN-D4": 5.93, "B2GP-PLYP-D3(BJ)": 5.66, "CCSD(T)": 5.31}, {"member": "e⁻ + ReO2F → ReOF⁻ + O", "ωB97M-V": 4.48, "PBE0-D3(BJ)": 4.63, "r²SCAN-D4": 5.07, "B2GP-PLYP-D3(BJ)": 4.88, "CCSD(T)": 4.64}, {"member": "e⁻ + ReO3F → ReO2F⁻ + O", "note": "CCSD(T) is unsure, since its triples move it by 0.71 eV for this value.", "ωB97M-V": 3.41, "PBE0-D3(BJ)": 3.74, "r²SCAN-D4": 4.28, "B2GP-PLYP-D3(BJ)": 4.08, "CCSD(T)": 3.74}], "agreement": {"margin": 0.05, "all methods": {"on_each_member's_sign": {"agree": 3, "disagree": 0}, "on_each_pair's_order": {"agree": 3, "disagree": 0}}, "PBE0-D3(BJ) against ωB97M-V": {"on_each_member's_sign": {"agree": 3, "disagree": 0}, "on_each_pair's_order": {"agree": 3, "disagree": 0}, "mean_difference": 0.207, "mean_absolute_difference_as_percent_of_the_mean_size": 4.7, "mean_absolute_difference_in_changes_between_members_as_percent_of_their_mean_size": 10.1}, "r²SCAN-D4 against ωB97M-V": {"on_each_member's_sign": {"agree": 3, "disagree": 0}, "on_each_pair's_order": {"agree": 3, "disagree": 0}, "mean_difference": 0.7, "mean_absolute_difference_as_percent_of_the_mean_size": 15.9, "mean_absolute_difference_in_changes_between_members_as_percent_of_their_mean_size": 14.9}, "B2GP-PLYP-D3(BJ) against ωB97M-V": {"on_each_member's_sign": {"agree": 3, "disagree": 0}, "on_each_pair's_order": {"agree": 3, "disagree": 0}, "mean_difference": 0.48, "mean_absolute_difference_as_percent_of_the_mean_size": 10.9, "mean_absolute_difference_in_changes_between_members_as_percent_of_their_mean_size": 16.0}, "CCSD(T) against ωB97M-V": {"on_each_member's_sign": {"agree": 3, "disagree": 0}, "on_each_pair's_order": {"agree": 3, "disagree": 0}, "mean_difference": 0.17, "mean_absolute_difference_as_percent_of_the_mean_size": 3.9, "mean_absolute_difference_in_changes_between_members_as_percent_of_their_mean_size": 16.5}}}]}